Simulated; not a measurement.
{"material": "KTa₀.₂₅Nb₀.₇₅O₃/LaScO₃ on NdScO₃(001)", "family": "junctions of perovskite oxides", "design": {"substrate": "NdScO3", "face": "001", "first": "KTa0.25Nb0.75O3", "second": "LaScO3"}, "junction": "KTa₀.₂₅Nb₀.₇₅O₃/LaScO₃ on NdScO₃(001)", "structure": "perovskite", "substrate": "NdScO₃", "face": "(001)", "method": {"program": "dft", "version": "0.2.0 for most permittivities and relaxations of superlattices", "settings": "PAW at 520 eV. Each layer is relaxed in r²SCAN as a strained bulk crystal. Its band edges are those of a dielectric-dependent hybrid, which is PBE0 with its share of exact exchange set once to the inverse of the layer's electronic permittivity in r²SCAN. r²SCAN adds the shifts from a finer k-mesh and from spin–orbit coupling. The potentials at the atoms of an r²SCAN superlattice line up the two layers, whose middles are held while the interfaces relax, and the barriers are the mean of its two interfaces'."}, "check_against_measurements": {"summary": "The barrier for holes was compared with five measured junctions (Schafranek et al., 2011; Treske et al., 2015; Baniecki et al., 2017; Kim et al., 2019; Hoffmann et al., 2026), which are too few for a verdict. Two of the five are photoemission values that their authors think 0.3 and 0.4 eV too small, and two more junctions were left out since laboratories disagree. Its mean error was 0.58 eV in a value, more than the measured values' mean size of 0.34 eV, and 0.43 eV in a change between two junctions, which beats predicting no change (0.73 eV) only through one of the five. Two barriers calculated as 1.1 eV were measured as 0.16 and 0.30 eV, and one calculated as −0.54 eV as 0.15 eV. HSE06, which hadn't been chosen beforehand, did better on the same five, with 0.37 eV in a value and 0.16 eV in a change. The barrier for electrons did worse than predicting no change, with a mean error of 1.2 eV on six junctions, whose values were derived from valence offsets and gaps, or from tunnelling fits that their authors call underestimates (Kim et al., 2017 and 2019; Cho et al., 2021). Alloys and the gaps are unchecked.", "properties": {"barrier for holes": {"bar": "missed, with too few cases, an error in a change of 0.43 eV, against a bar of 0.35 and 0.73 for predicting no change, and an error in a value of 0.58 eV, against a bar of 0.17", "least_change_taken_as_resolved": "0.75 eV"}}, "failed": {"barrier for electrons": "an error in a change of 0.83 eV, against a bar of 0.13 and 0.27 for predicting no change"}}, "warnings": "An alloy is one small ordered cell, the interfaces are undoped, and the atoms don't vibrate. Whether a layer could be grown, or would relax its strain, separate or take another structure, is untested. Each bulk layer keeps a centre of inversion, so a ferroelectric is calculated unpolarised. The superlattice's free planes can polarise. In five junctions with a titanate, barring their moves in the plane changed the r²SCAN line-up by up to 0.05 eV. Relaxed in the DFT code's r²SCAN, eleven alloys' lattice constants lay from 0.1% below to 0.8% above the interpolated ones, so an alloy's strains can be out by that much. Two B cations in equal amounts are in rock-salt order, whose gap may be far from a random alloy's. The layers share an AO plane at one interface and a BO₂ plane at the other, and the barriers are the mean of the two. Those planes leave no charge even where the cations' valences differ, so any electron gas is left out.", "definitions": "The barrier for electrons is the second layer's conduction edge less the first's, and that for holes is the first's valence edge less the second's. Of the four methods, the last is the result, and the only one that the check against measurements speaks of. The substrate only sets the lattice in the plane. Strain is positive under tension, against a lattice that in an alloy is interpolated linearly between calculated ones.", "barriers_from_the_first_layer_into_the_second_eV": {"r²SCAN": {"electrons": 2.567, "holes": -0.061}, "HSE06": {"electrons": 3.015, "holes": -0.056}, "dielectric-dependent hybrid": {"electrons": 3.043, "holes": 0.147}, "that hybrid with spin–orbit coupling": {"electrons": 3.07, "holes": 0.141}}, "calculated_alignment": "straddling (type I)", "layers": [{"material": "KTa₀.₂₅Nb₀.₇₅O₃", "is_an_ordered_model_of_an_alloy": true, "strains_along_the_cell_vectors_in_the_plane_percent": [0.6, 0.6], "principal_strains_in_the_plane_percent": [0.6, 0.6], "strain_along_the_growth_percent": -0.22, "mean_bonds_A": {"Ta–O": 2.002, "Nb–O": 2.004}, "mean_B_O_B_angles_degrees": {"in the plane": 180.0, "across the plane": 180.0}, "electronic_permittivity_r2scan": 5.55, "share_of_exact_exchange": 0.18, "orbitals_of_the_edges_r2scan": {"valence": {"O 2p": 1.0}, "conduction": {"Ta 5d": 0.016, "Nb 4d": 0.984}}, "gap_eV": {"r²SCAN": 1.955, "HSE06": 2.839, "dielectric-dependent hybrid": 2.995, "that hybrid with spin–orbit coupling": 2.973}, "structure_before_relaxing_A": {"symbols": ["O", "O", "O", "O", "O", "O", "O", "O", "O", "O", "O", "O", "Ta", "Nb", "Nb", "Nb", "K", "K", "K", "K"], "cell": [[5.683, 0.0, 0.0], [0.0, 5.683, 0.0], [0.0, 0.0, 7.960288]], "positions": [[1.278675, 1.562825, -0.199005], [4.120175, 1.278675, 0.199005], [1.562825, 4.404325, -0.199005], [4.404325, 4.120175, 0.199005], [0.284154, 0.0, 1.990072], [2.557346, 2.8415, 1.990072], [1.278675, 1.562825, 4.179148], [4.120175, 1.278675, 3.781139], [1.562825, 4.404325, 4.179148], [4.404325, 4.120175, 3.781139], [-0.284154, 0.0, 5.970216], [3.125654, 2.8415, 5.970216], [0.0, 0.0, 0.0], [2.8415, 2.8415, 0.0], [0.0, 0.0, 3.980144], [2.8415, 2.8415, 3.980144], [2.8415, 0.0, 1.990072], [0.0, 2.8415, 1.990072], [2.8415, 0.0, 5.970216], [0.0, 2.8415, 5.970216]]}, "structure_after_relaxing_A": {"symbols": ["O", "O", "O", "O", "O", "O", "O", "O", "O", "O", "O", "O", "Ta", "Nb", "Nb", "Nb", "K", "K", "K", "K"], "cell": [[5.683, 0.0, 0.0], [0.0, 5.683, 0.0], [-4.3e-05, -2e-06, 7.971648]], "positions": [[1.419018, 1.419048, 7.971616], [4.263952, 1.419068, 4.3e-05], [1.419005, 4.263931, 7.971605], [4.263939, 4.26395, 3.2e-05], [4.6e-05, -3.3e-05, 1.991893], [2.841397, 2.841462, 1.992214], [1.420862, 1.420837, 3.985881], [4.262185, 1.420828, 3.985777], [1.420772, 4.26217, 3.985871], [4.262095, 4.262161, 3.985767], [5.682911, 3.2e-05, 5.979755], [2.84156, 2.841536, 5.979434], [0.0, -0.0, -0.0], [2.8415, 2.8415, -0.0], [-2.2e-05, -1e-06, 3.985824], [2.841478, 2.841499, 3.985824], [2.841481, 7e-06, 1.996209], [-7.6e-05, 2.841504, 1.996233], [2.841476, -9e-06, 5.975439], [3.3e-05, 2.841494, 5.975415]]}}, {"material": "LaScO₃", "is_an_ordered_model_of_an_alloy": false, "strains_along_the_cell_vectors_in_the_plane_percent": [-0.87, -0.87], "principal_strains_in_the_plane_percent": [-0.87, -0.87], "strain_along_the_growth_percent": 0.62, "mean_bonds_A": {"Sc–O": 2.096}, "mean_B_O_B_angles_degrees": {"in the plane": 149.0, "across the plane": 148.7}, "electronic_permittivity_r2scan": 4.64, "share_of_exact_exchange": 0.215, "orbitals_of_the_edges_r2scan": {"valence": {"O 2p": 0.96, "La 5p": 0.011, "La 5d": 0.019, "La 4f": 0.006}, "conduction": {"O 2p": 0.024, "Sc 3d": 0.631, "La 5d": 0.103, "La 4f": 0.242}}, "gap_eV": {"r²SCAN": 4.462, "HSE06": 5.799, "dielectric-dependent hybrid": 6.185, "that hybrid with spin–orbit coupling": 6.184}, "structure_before_relaxing_A": {"symbols": ["O", "O", "O", "O", "O", "O", "O", "O", "O", "O", "O", "O", "Sc", "Sc", "Sc", "Sc", "La", "La", "La", "La"], "cell": [[5.683, 0.0, 0.0], [0.0, 5.683, 0.0], [0.0, 0.0, 8.149721]], "positions": [[1.278675, 1.562825, -0.20376], [4.120175, 1.278675, 0.20376], [1.562825, 4.404325, -0.20376], [4.404325, 4.120175, 0.20376], [0.284126, 0.0, 2.03743], [2.557374, 2.8415, 2.03743], [1.278675, 1.562825, 4.278621], [4.120175, 1.278675, 3.8711], [1.562825, 4.404325, 4.278621], [4.404325, 4.120175, 3.8711], [-0.284126, 0.0, 6.112291], [3.125626, 2.8415, 6.112291], [0.0, 0.0, 0.0], [2.8415, 2.8415, 0.0], [0.0, 0.0, 4.074861], [2.8415, 2.8415, 4.074861], [2.8415, 0.0, 2.03743], [0.0, 2.8415, 2.03743], [2.8415, 0.0, 6.112291], [0.0, 2.8415, 6.112291]]}, "structure_after_relaxing_A": {"symbols": ["O", "O", "O", "O", "O", "O", "O", "O", "O", "O", "O", "O", "Sc", "Sc", "Sc", "Sc", "La", "La", "La", "La"], "cell": [[5.683, 0.0, 0.0], [0.0, 5.683, 0.0], [0.0, 0.0, 8.156985]], "positions": [[1.167808, 1.678705, 7.732001], [4.009308, 1.162795, 0.424984], [1.673692, 4.520205, 7.732001], [4.515192, 4.004295, 0.424984], [0.547895, 0.162276, 2.039246], [2.293605, 3.003776, 2.039246], [1.167808, 1.678705, 4.503476], [4.009308, 1.162795, 3.653509], [1.673692, 4.520205, 4.503476], [4.515192, 4.004295, 3.653509], [5.135105, -0.162276, 6.117739], [3.389395, 2.679224, 6.117739], [0.0, 0.0, -0.0], [2.8415, 2.8415, -0.0], [0.0, -0.0, 4.078493], [2.8415, 2.8415, 4.078493], [2.89912, -0.222141, 2.039246], [-0.05762, 2.619359, 2.039246], [2.78388, 0.222141, 6.117739], [0.05762, 3.063641, 6.117739]]}}], "superlattice": {"thicknesses_A": {"KTa₀.₂₅Nb₀.₇₅O₃": 21.9, "LaScO₃": 26.5}, "atoms_held": [1, 3, 6, 8, 11, 14, 17, 20, 23, 26, 29, 31, 34, 36, 39, 42, 45, 48, 51, 53, 56, 59, 63, 66, 70, 73, 76, 79, 82, 85, 89, 92, 95, 98, 102, 105, 108, 111, 115, 118], "structure_before_relaxing_A": {"symbols": ["O", "O", "O", "O", "O", "O", "O", "O", "O", "O", "O", "O", "O", "O", "O", "O", "O", "O", "O", "O", "O", "O", "O", "O", "O", "O", "O", "O", "O", "O", "O", "O", "O", "Ta", "Ta", "Ta", "Nb", "Nb", "Nb", "Nb", "Nb", "Nb", "Nb", "Nb", "K", "K", "K", "K", "K", "K", "K", "K", "K", "K", "K", "O", "O", "O", "O", "O", "O", "O", "O", "O", "O", "O", "O", "O", "O", "O", "O", "O", "O", "O", "O", "O", "O", "O", "O", "O", "O", "O", "O", "O", "O", "O", "O", "O", "O", "O", "O", "O", "O", "O", "Sc", "Sc", "Sc", "Sc", "Sc", "Sc", "Sc", "Sc", "Sc", "Sc", "Sc", "Sc", "Sc", "La", "La", "La", "La", "La", "La", "La", "La", "La", "La", "La", "La", "La"], "cell": [[5.683, 0.0, 0.0], [0.0, 5.683, 0.0], [-0.000118, -6e-06, 48.432233]], "positions": [[1.418943, 1.419044, 48.432201], [1.419018, 1.419048, 7.971616], [1.418975, 1.419046, 15.943264], [4.263909, 1.419066, 7.971691], [4.263866, 1.419064, 15.943339], [1.41893, 4.263927, 48.43219], [1.419005, 4.263931, 7.971605], [1.418962, 4.263929, 15.943253], [4.263896, 4.263948, 7.97168], [4.263853, 4.263946, 15.943328], [4.6e-05, 5.682967, 1.991893], [3e-06, 5.682965, 9.963541], [-4e-05, 5.682963, 17.935189], [2.841397, 2.841462, 1.992214], [2.841354, 2.84146, 9.963862], [2.841311, 2.841458, 17.93551], [1.420862, 1.420837, 3.985881], [1.420819, 1.420835, 11.957529], [1.420776, 1.420833, 19.929177], [4.262185, 1.420828, 3.985777], [4.262142, 1.420826, 11.957425], [4.262099, 1.420824, 19.929073], [1.420772, 4.26217, 3.985871], [1.420729, 4.262168, 11.957519], [1.420686, 4.262166, 19.929167], [4.262095, 4.262161, 3.985767], [4.262052, 4.262159, 11.957415], [4.262009, 4.262157, 19.929063], [5.682911, 3.2e-05, 5.979755], [5.682868, 3e-05, 13.951403], [2.84156, 2.841536, 5.979434], [2.841517, 2.841534, 13.951082], [2.841474, 2.841532, 21.92273], [0.0, -0.0, 0.0], [5.682957, 5.682998, 7.971648], [5.682914, 5.682996, 15.943296], [2.841457, 2.841498, 7.971648], [2.841414, 2.841496, 15.943296], [5.682978, 5.682999, 3.985824], [5.682935, 5.682997, 11.957472], [5.682892, 5.682995, 19.92912], [2.841478, 2.841499, 3.985824], [2.841435, 2.841497, 11.957472], [2.841392, 2.841495, 19.92912], [2.841481, 7e-06, 1.996209], [2.841438, 5e-06, 9.967857], [2.841395, 3e-06, 17.939505], [5.682924, 2.841504, 1.996233], [5.682881, 2.841502, 9.967881], [5.682838, 2.8415, 17.939529], [2.841476, 5.682991, 5.975439], [2.841433, 5.682989, 13.947087], [3.3e-05, 2.841494, 5.975415], [-1e-05, 2.841492, 13.947063], [-5.3e-05, 2.84149, 21.918711], [1.16769, 1.678699, 23.536294], [1.16769, 1.678699, 31.693279], [1.16769, 1.678699, 39.850264], [4.00919, 1.16279, 24.386262], [4.00919, 1.16279, 32.543247], [4.00919, 1.16279, 40.700232], [4.009308, 1.162795, 0.424984], [1.673574, 4.520199, 23.536294], [1.673574, 4.520199, 31.693279], [1.673574, 4.520199, 39.850264], [4.515074, 4.004289, 24.386262], [4.515074, 4.004289, 32.543247], [4.515074, 4.004289, 40.700232], [4.515192, 4.004295, 0.424984], [0.547777, 0.162271, 26.000524], [0.547777, 0.162271, 34.157509], [0.547777, 0.162271, 42.314494], [2.293487, 3.00377, 26.000524], [2.293487, 3.00377, 34.157509], [2.293487, 3.00377, 42.314494], [1.16769, 1.678699, 28.464754], [1.16769, 1.678699, 36.621739], [1.16769, 1.678699, 44.778724], [4.00919, 1.16279, 27.614787], [4.00919, 1.16279, 35.771772], [4.00919, 1.16279, 43.928757], [1.673574, 4.520199, 28.464754], [1.673574, 4.520199, 36.621739], [1.673574, 4.520199, 44.778724], [4.515074, 4.004289, 27.614787], [4.515074, 4.004289, 35.771772], [4.515074, 4.004289, 43.928757], [5.134987, 5.520718, 21.922032], [5.134987, 5.520718, 30.079017], [5.134987, 5.520718, 38.236002], [5.134987, 5.520718, 46.392987], [3.389277, 2.679218, 30.079017], [3.389277, 2.679218, 38.236002], [3.389277, 2.679218, 46.392987], [5.682882, 5.682994, 23.961278], [5.682882, 5.682994, 32.118263], [5.682882, 5.682994, 40.275248], [2.841382, 2.841494, 23.961278], [2.841382, 2.841494, 32.118263], [2.841382, 2.841494, 40.275248], [2.8415, 2.8415, -0.0], [5.682882, 5.682994, 28.039771], [5.682882, 5.682994, 36.196756], [5.682882, -5e-06, 44.353741], [2.841382, 2.841494, 28.039771], [2.841382, 2.841494, 36.196756], [2.841382, 2.841494, 44.353741], [2.899002, 5.460854, 26.000524], [2.899002, 5.460854, 34.157509], [2.899002, 5.460854, 42.314494], [5.625262, 2.619354, 26.000524], [5.625262, 2.619354, 34.157509], [5.625262, 2.619354, 42.314494], [2.783762, 0.222136, 21.922032], [2.783762, 0.222136, 30.079017], [2.783762, 0.222136, 38.236002], [2.783762, 0.222136, 46.392987], [0.057502, 3.063635, 30.079017], [0.057502, 3.063635, 38.236002], [0.057502, 3.063635, 46.392987]]}, "structure_after_relaxing_A": {"symbols": ["O", "O", "O", "O", "O", "O", "O", "O", "O", "O", "O", "O", "O", "O", "O", "O", "O", "O", "O", "O", "O", "O", "O", "O", "O", "O", "O", "O", "O", "O", "O", "O", "O", "Ta", "Ta", "Ta", "Nb", "Nb", "Nb", "Nb", "Nb", "Nb", "Nb", "Nb", "K", "K", "K", "K", "K", "K", "K", "K", "K", "K", "K", "O", "O", "O", "O", "O", "O", "O", "O", "O", "O", "O", "O", "O", "O", "O", "O", "O", "O", "O", "O", "O", "O", "O", "O", "O", "O", "O", "O", "O", "O", "O", "O", "O", "O", "O", "O", "O", "O", "O", "Sc", "Sc", "Sc", "Sc", "Sc", "Sc", "Sc", "Sc", "Sc", "Sc", "Sc", "Sc", "Sc", "La", "La", "La", "La", "La", "La", "La", "La", "La", "La", "La", "La", "La"], "cell": [[5.683, 0.0, 0.0], [0.0, 5.683, 0.0], [-0.000118, -6e-06, 48.432233]], "positions": [[1.295324, 1.46042, 47.990364], [1.419018, 1.419048, 7.971616], [1.410223, 1.395667, 15.923427], [4.263909, 1.419066, 7.971691], [4.26825, 1.396023, 15.964699], [1.45194, 4.400082, 47.985237], [1.419005, 4.263931, 7.971605], [1.418695, 4.238446, 15.92137], [4.263896, 4.263948, 7.97168], [4.250881, 4.239004, 15.963556], [0.135377, 5.691432, 1.934159], [3e-06, 5.682965, 9.963541], [0.06154, 5.654237, 17.931046], [2.711636, 2.846986, 2.06251], [2.841354, 2.84146, 9.963862], [2.757759, 2.81751, 17.933711], [1.38642, 1.404797, 4.028386], [1.420819, 1.420835, 11.957529], [1.437916, 1.36684, 20.086917], [4.245682, 1.421006, 3.948513], [4.262142, 1.420826, 11.957425], [4.241655, 1.386335, 19.815981], [1.383041, 4.27853, 4.027581], [1.420729, 4.262168, 11.957519], [1.47472, 4.303089, 20.088696], [4.244671, 4.267159, 3.948933], [4.262052, 4.262159, 11.957415], [4.255827, 4.254994, 19.830894], [5.655695, 0.001107, 5.981681], [5.682868, 3e-05, 13.951403], [2.838275, 2.842733, 5.997946], [2.841517, 2.841534, 13.951082], [3.067013, 2.727316, 21.825232], [-0.044948, 0.02296, 0.017479], [5.682957, 5.682998, 7.971648], [5.681905, 5.791885, 15.941807], [2.841457, 2.841498, 7.971648], [2.829066, 2.955084, 15.939413], [5.826422, 5.683882, 4.029033], [5.682935, 5.682997, 11.957472], [5.646225, 5.823953, 19.936887], [2.97891, 2.842474, 3.946784], [2.841435, 2.841497, 11.957472], [2.857882, 3.001469, 19.932246], [2.890118, -0.002528, 2.00822], [2.841438, 5e-06, 9.967857], [2.825879, 0.068902, 17.904676], [5.704295, 2.840953, 2.004498], [5.682881, 2.841502, 9.967881], [5.6811, 2.90147, 17.917662], [2.879932, 5.68351, 5.9925], [2.841433, 5.682989, 13.947087], [0.029105, 2.842015, 5.995072], [-1e-05, 2.841492, 13.947063], [0.027146, 2.942076, 21.995806], [1.341258, 1.539985, 23.695801], [1.16769, 1.678699, 31.693279], [1.166386, 1.678389, 39.851388], [4.075279, 1.160475, 24.245406], [4.00919, 1.16279, 32.543247], [4.008194, 1.164538, 40.703013], [4.223756, 1.313273, -0.002589], [1.809329, 4.575969, 23.643913], [1.673574, 4.520199, 31.693279], [1.671637, 4.520852, 39.849929], [4.516246, 4.032743, 24.430444], [4.515074, 4.004289, 32.543247], [4.511964, 4.00635, 40.705182], [4.396181, 4.211435, -0.005282], [0.538703, 0.12907, 26.020616], [0.547777, 0.162271, 34.157509], [0.534937, 0.160069, 42.301953], [2.321481, 3.002951, 26.013183], [2.293487, 3.00377, 34.157509], [2.296954, 3.003975, 42.299237], [1.184278, 1.674863, 28.463857], [1.16769, 1.678699, 36.621739], [1.107351, 1.723635, 44.716578], [4.027735, 1.168193, 27.594536], [4.00919, 1.16279, 35.771772], [3.969036, 1.119956, 43.971141], [1.685395, 4.516542, 28.474584], [1.673574, 4.520199, 36.621739], [1.724622, 4.572947, 44.713608], [4.539142, 3.991777, 27.626751], [4.515074, 4.004289, 35.771772], [4.550744, 3.961938, 43.98542], [5.355748, 5.64955, 21.843761], [5.137069, 5.522802, 30.082634], [5.134987, 5.520718, 38.236002], [5.253486, 5.596714, 46.368454], [3.397839, 2.674892, 30.08366], [3.389277, 2.679218, 38.236002], [3.273937, 2.715123, 46.345835], [5.760793, 5.638982, 23.994057], [5.682882, 5.682994, 32.118263], [5.677596, 5.683119, 40.265145], [2.840882, 2.846267, 24.002828], [2.841382, 2.841494, 32.118263], [2.842243, 2.841709, 40.266291], [2.847041, 2.878062, -0.010716], [5.691511, 5.678412, 28.043042], [5.682882, 5.682994, 36.196756], [5.702746, -0.011129, 44.325816], [2.861268, 2.847028, 28.045044], [2.841382, 2.841494, 36.196756], [2.810544, 2.833486, 44.333976], [2.919059, 5.481618, 25.965548], [2.899002, 5.460854, 34.157509], [2.890149, 5.455644, 42.309967], [5.65158, 2.616775, 25.991263], [5.625262, 2.619354, 34.157509], [5.625629, 2.613653, 42.313317], [2.824559, 0.237591, 22.094217], [2.786058, 0.222528, 30.077952], [2.783762, 0.222136, 38.236002], [2.825674, 0.171393, 46.374994], [0.06591, 3.063156, 30.069765], [0.057502, 3.063635, 38.236002], [-0.030458, 2.984503, 46.384877]]}}, "run_times": ["r²SCAN relaxation of a strained layer in the DFT code, 4 runs (20 atoms): 29 to 46 s each on 16 vCPUs (AMD EPYC, Intel Xeon).", "r²SCAN bands and permittivity of a strained layer in the DFT code, 2 runs (20 atoms): 89 to 96 s each on 16 vCPUs (AMD EPYC, Intel Xeon).", "r²SCAN, HSE06, dielectric-dependent hybrid and spin–orbit levels of a strained layer in the DFT code, 2 runs (20 atoms): 179 to 211 s each on 16 vCPUs (AMD EPYC, Intel Xeon).", "r²SCAN relaxation of the superlattice (120 atoms): 574 s on 16 vCPUs (Intel Xeon)."]}